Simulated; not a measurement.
{"formula": "Ag3PbF7", "space_group": "Cm", "property": "Bader charges", "method": {"name": "r²SCAN, with Bader's analysis of the density", "program": "our DFT code", "known_error": "In our tests on over 100 crystals, our DFT code's and VASP's mean charges of an element differed by 0.01 e in the median, and by about 0.3 e at most, in perchlorates, where our DFT code's match a calculation with all the electrons."}, "notes": ["A Bader charge is not an oxidation state: in a salt it's usually smaller, and in an alloy it also counts how the atoms share the space.", "Our own script averages the atoms' charges, and gives any maximum of the density on a bond between two like atoms of a non-metal or metalloid to those atoms.", "The values leave out spin–orbit coupling.", "The remaining notes are on the crystal's structure and ground state.", "r²SCAN puts Cu's and Ag's filled d levels too high, so such a compound's gap is typically 1 to 2 eV too narrow, and can close."], "caution": "The crystal's structure or ground state is in some doubt; see the notes after the results.", "structure": {"cell": {"a": 7.837, "b": 7.645, "c": 6.326, "beta": 120.55}, "sites": [["Ag", "2a", 0, 0, 0], ["Ag", "4b", -0.0023, 0.2258, 0.4131], ["Pb", "2a", 0.4483, 0, 0.9042], ["F", "2a", 0.1257, 0, 0.716], ["F", "2a", 0.3655, 0, 0.1829], ["F", "2a", 0.6603, 0, 0.7904], ["F", "4b", 0.1425, 0.3073, 0.1577], ["F", "4b", 0.3576, 0.2246, 0.6771]], "relaxed_in": "r²SCAN", "starting_structure": "a calculated one from the Alexandria database"}, "values": {"mean_charges_e": {"Ag": 0.81, "Pb": 2.46, "F": -0.7}, "mean_basin_volumes_Å3": {"Ag": 19.0, "Pb": 12.8, "F": 13.3}}, "ground_state": {"method": "r²SCAN", "program": "our DFT code", "energy_above_hull_meV_per_atom": 29, "magnetic_order": "none"}, "notes_on_the_results": {"notes": ["The remaining notes are on the crystal's structure and ground state.", "The crystal's relaxation moved far from the starting structure."]}, "run_times": {"this_property": ["Our DFT code, r²SCAN single point with Bader charges (11 atoms, 245 k-points): 23 s on 4 vCPUs (Intel Xeon)."]}}